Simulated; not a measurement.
{"formula": "K2Pa2S5", "space_group": "Cmce", "property": "electric field gradients and quadrupole couplings", "method": {"name": "r²SCAN+rVV10", "program": "dft", "known_error": "In our tests on 74 crystals, none a known magnet or with a U, 83 quadrupole couplings lay typically 10% from the measured ones, but small ones can be far off, and in four salts with nearly degenerate d orbitals Fe's Mössbauer splittings were mostly 1.6 to 3 times too large."}, "notes": ["The gradients are for atoms at rest. Vzz is the tensor's principal value of largest size. A coupling is the size of eQVzz/h, for the isotope's tabulated quadrupole moment Q (Stone, IAEA, INDC(NDS)-0833, 2021). A site's number counts its element's sites in the structure's order.", "Spin–orbit coupling is left out, which can move the gradients at and beside Pa. In our tests it moved some heavy elements' by next to nothing, and Bi's in Bi₂Se₃ by over half.", "The gradients are those of the magnetic state, whose order, uneven filling of the orbitals or slight distortion can give a site a gradient or an asymmetry that the structure's symmetry forbids. Where it makes a site's atoms differ, the largest is given. An NQR line leaves out the hyperfine field of that order, which would split it.", "The remaining notes are on the crystal's structure and ground state.", "Few compounds of Pa have been made, so a missing competing phase is likelier than usual.", "A partly filled 5f shell has several states in r²SCAN, and a calculation can end in one that is up to 0.1 eV per atom above the lowest, with another gap and another ranking of the magnetic orders.", "r²SCAN puts the filled 5f levels of protactinium too high and the empty ones too low, so the real gap may be much wider than r²SCAN's.", "The ground state's two gaps alone don't show whether spin–orbit coupling has inverted the bands.", "r²SCAN+rVV10 can choose the wrong magnetic order, or give one to a crystal that really has none."], "caution": "Some of these results are doubtful; see the notes after them.", "structure": {"cell": {"a": 15.268, "b": 7.602, "c": 7.606}, "sites": [["K", "8d", 0.2069, 0, 0], ["Pa", "8f", 0, 0.1594, 0.3405], ["S", "4a", 0, 0, 0], ["S", "16g", 0.114, 0.1468, 0.6465]], "relaxed_in": "r²SCAN+rVV10", "starting_structure": "a calculated one from the Alexandria database"}, "values": {"sites": {"K": {"Vzz_1e21_V_per_m2": -1.81, "asymmetry": 0.78, "Vzz_axis": "along a (towards a neighbouring S)", "isotope": "39K", "quadrupole_coupling_size_MHz": 2.64, "highest_NQR_line_MHz": 1.45}, "Pa": {"Vzz_1e21_V_per_m2": null}, "S1": {"Vzz_1e21_V_per_m2": -5.17, "asymmetry": 0.0, "isotope": "33S", "quadrupole_coupling_size_MHz": 8.67, "highest_NQR_line_MHz": 4.33}, "S2": {"Vzz_1e21_V_per_m2": 2.97, "asymmetry": 0.83, "isotope": "33S", "quadrupole_coupling_size_MHz": 4.99, "highest_NQR_line_MHz": 2.77}}}, "ground_state": {"method": "r²SCAN+rVV10", "program": "dft", "energy_above_hull_meV_per_atom": 0, "magnetic_order": "ferromagnetic", "kind_of_order_is_decided_in_this_method": false}, "notes_on_the_results": {"notes": ["In 10²¹ V/m², Vzz comes out as −23.6 (asymmetry 0.19) at Pa. That isn't given as a value, since the f shell may be partly filled, and this calculation can't be relied on for which of its orbitals are filled.", "Where the asymmetry is near 1, Vzz's sign and axis say little.", "The remaining notes are on the crystal's structure and ground state.", "The ground state's moments on protactinium are the spins alone, without the orbital moments that spin–orbit coupling brings. The real moments on protactinium, and their order, may be quite different, or they may vanish.", "The magnetic order is undecided, since the lowest states are too close to rank with confidence."]}, "run_times": {"this_property": ["r²SCAN+rVV10 single point with electric field gradients (18 atoms, 144 k-points, spin-polarised): 93 s on 16 vCPUs (Intel Xeon)."]}}